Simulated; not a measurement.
{"formula": "BaI2", "space_group": "P-62m", "property": "Pockels effect", "method": {"name": "r²SCAN perturbation theory for χ⁽²⁾, the Raman tensors and the Born charges, and r²SCAN+rVV10 finite displacements for the vibrations at Γ, in a clamped cell at 0 K and at low optical frequency", "program": "The DFT code, with our own scripts for combining those by Veithen, Gonze and Ghosez's formula", "known_error": "In our tests on ten bulk crystals with gaps over 1.5 eV in r²SCAN, a main entry was typically 16% from the measured one and 0.6 to 1.3 times it, but three or four times off against films of AlN and GaN, and other entries were rougher."}, "notes": ["r is in Voigt's notation, with x along a and z along c. Symmetry gives the entries that aren't listed, and all change sign in the inverted crystal.", "Each largest value is over all polarisations of the light and directions of the field. The field's sense, which isn't given, is the one that makes r positive, and its parts' signs follow that.", "A field E changes the refractive index n by −n³rE/2.", "The values leave out spin–orbit coupling.", "The remaining notes are on the crystal's structure and ground state.", "The gap of a halide in r²SCAN+rVV10 is typically 25 to 35% too narrow, by our tests.", "With spin–orbit coupling a gap in r²SCAN+rVV10 is usually too narrow, so it needn't be nearer the real one than the gap without."], "values": {"largest_r_pm_per_V": 0.82, "largest_n3r_pm_per_V": 7.03, "largest_n3r_over_the_permittivity_along_the_field_pm_per_V": 0.69, "of_the_largest_r": {"light_polarised": "along a", "field": "along a", "electrons_part_pm_per_V": 0.27, "ions_part_pm_per_V": 0.55, "clamped_permittivity_along_the_field": 10.1, "vibrations_that_give_most": [{"frequency_cm-1": 101, "part_pm_per_V": 0.7, "kinetic_energy": "61% on I and 39% on Ba"}, {"frequency_cm-1": 48, "part_pm_per_V": -0.24, "kinetic_energy": "90% on I and 10% on Ba"}, {"frequency_cm-1": 74, "part_pm_per_V": 0.15, "kinetic_energy": "76% on I and 24% on Ba"}]}, "r_pm_per_V": {"r11": 0.82}, "electrons_parts_pm_per_V": {"r11": 0.27}, "ions_parts_pm_per_V": {"r11": 0.55}, "refractive_indices_for_light_polarised": {"across c": 2.046, "along c": 2.014}}, "structure": {"cell": {"a": 9.151, "c": 5.142}, "sites": [["Ba", "1a", 0, 0, 0], ["Ba", "2d", "1/3", "2/3", 0.5], ["I", "3f", 0.4072, 0, 0], ["I", "3g", 0.7431, 0, 0.5]], "relaxed_in": "r²SCAN+rVV10", "starting_structure": "a calculated one from the Materials Project"}, "ground_state": {"method": "r²SCAN+rVV10", "program": "dft", "energy_above_hull_meV_per_atom": 0, "magnetic_order": "none"}, "notes_on_the_results": {"notes": ["The electrons' response keeps r²SCAN's own gap, which is about 3.4 eV on its k-mesh, though a mesh can miss the band edges. The cell is clamped, as above its acoustic resonances, so the part that a piezoelectric strain adds is left out.", "The product n³r is largest for about the same light and field as r.", "The ratio of n³r to the clamped permittivity along the field is largest for about the same light and field as r."]}, "run_times": {"this_property": ["r²SCAN DFPT Raman tensors and χ⁽²⁾ with their ground state (9 atoms, 12 k-points, 45-point k-mesh for the density and further k-points of its own for the field's response): 64 s on 16 vCPUs (AMD EPYC).", "r²SCAN+rVV10 finite-difference Γ-point phonons with their ground state (9 atoms, 45 k-points): 47 s on 16 vCPUs (AMD EPYC).", "r²SCAN DFPT permittivity and Born charges with their ground state (9 atoms, 45 k-points, further k-points of its own for the field's response): 16 s on 16 vCPUs (AMD EPYC).", "Together these used 34 vCPU-minutes."]}}